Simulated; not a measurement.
{"formula": "Ba4PdGa3", "space_group": "Pmm2", "property": "electric field gradients and quadrupole couplings", "method": {"name": "r²SCAN", "program": "our DFT code", "known_error": "In our tests on 74 crystals, none a known magnet or with a U, 83 quadrupole couplings lay typically 10% from the measured ones, but small ones can be far off, and in four salts with nearly degenerate d orbitals Fe's Mössbauer splittings were mostly 1.6 to 3 times too large."}, "notes": ["The gradients are for atoms at rest. Vzz is the tensor's principal value of largest size. A coupling is the size of eQVzz/h, for the isotope's tabulated quadrupole moment Q (Stone, IAEA, INDC(NDS)-0833, 2021). A site's number counts its element's sites in the structure's order.", "The gradient at Pd is what is left of large parts that cancel. In our repeats of gradients over 0.3 × 10²¹ V/m² that passed our other checks, our DFT code's and VASP's sizes differed by over a quarter at 3 of 36 sites of Pd and 12 of 55 of Pt.", "The gradients are those of the magnetic state, whose order, uneven filling of the orbitals or slight distortion can give a site a gradient or an asymmetry that the structure's symmetry forbids. Where it makes a site's atoms differ, the largest is given. An NQR line leaves out the hyperfine field of that order, which would split it."], "caution": "Some of these results are doubtful; see the notes after them.", "structure": {"cell": {"a": 4.532, "b": 5.201, "c": 11.547}, "sites": [["Ba", "1a", 0, 0, 0], ["Ba", "1b", 0, 0.5, 0.4865], ["Ba", "1c", 0.5, 0, 0.7042], ["Ba", "1d", 0.5, 0.5, 0.2004], ["Pd", "1a", 0, 0, 0.2955], ["Ga", "1b", 0, 0.5, 0.796], ["Ga", "1c", 0.5, 0, 0.3905], ["Ga", "1d", 0.5, 0.5, 0.9025]], "relaxed_in": "r²SCAN", "starting_structure": "a calculated one from the Alexandria database"}, "values": {"sites": {"Ba1": {"Vzz_1e21_V_per_m2": -3.45, "asymmetry": 0.08, "isotope": "137Ba", "quadrupole_coupling_size_MHz": 19.7, "highest_NQR_line_MHz": 9.85}, "Ba2": {"Vzz_1e21_V_per_m2": -8.04, "asymmetry": 0.26, "isotope": "137Ba", "quadrupole_coupling_size_MHz": 45.9, "highest_NQR_line_MHz": 23.2}, "Ba3": {"Vzz_1e21_V_per_m2": -3.7, "asymmetry": 0.55, "isotope": "137Ba", "quadrupole_coupling_size_MHz": 21.1, "highest_NQR_line_MHz": 11.1}, "Ba4": {"Vzz_1e21_V_per_m2": -9.94, "asymmetry": 0.72, "isotope": "137Ba", "quadrupole_coupling_size_MHz": 56.7, "highest_NQR_line_MHz": 30.7}, "Pd": {"Vzz_1e21_V_per_m2": -5.55, "asymmetry": 0.1, "isotope": "105Pd", "quadrupole_coupling_size_MHz": 88.6, "highest_NQR_line_MHz": 26.5}, "Ga1": {"Vzz_1e21_V_per_m2": 4.7, "asymmetry": 0.32, "Vzz_axis": "along c", "isotope": "69Ga", "quadrupole_coupling_size_MHz": 19.4, "highest_NQR_line_MHz": 9.89}, "Ga2": {"Vzz_1e21_V_per_m2": -2.42, "asymmetry": 0.91, "Vzz_axis": "along a", "isotope": "69Ga", "quadrupole_coupling_size_MHz": 9.99, "highest_NQR_line_MHz": 5.64}, "Ga3": {"Vzz_1e21_V_per_m2": 4.17, "asymmetry": 0.62, "Vzz_axis": "along c", "isotope": "69Ga", "quadrupole_coupling_size_MHz": 17.2, "highest_NQR_line_MHz": 9.16}}}, "ground_state": {"method": "r²SCAN", "program": "our DFT code", "energy_above_hull_meV_per_atom": 37, "magnetic_order": "ferromagnetic", "kind_of_order_is_decided_in_this_method": false}, "notes_on_the_results": {"notes": ["By Löwdin's projections, Ga1's p orbital along the axis of Vzz holds 0.72 electrons, and the two across it 0.77 each on average; Ga2's p orbital along the axis of Vzz holds 0.72 electrons, and the two across it 0.79 each on average; Ga3's p orbital along the axis of Vzz holds 0.73 electrons, and the two across it 0.77 each on average. These counts move charge from anions to cations, so they compare only between sites with like neighbours, and to about 0.03 electron. In our tests an imbalance of under 0.2 electron followed the gradient poorly.", "At Ba1, Ba2, Ba3, Ba4 and Pd, a coarser mesh of k-points may change the gradient by up to a quarter, or by 0.04 × 10²¹ V/m² where it is small.", "Where the asymmetry is near 1, Vzz's sign and axis say little.", "The remaining notes are on the crystal's structure and ground state.", "DFT often gives a metal weak moments that the real one lacks, so this one's may not be real."]}, "run_times": {"this_property": ["Our DFT code, r²SCAN single point with electric field gradients, 2 runs (8 atoms, spin-polarised): 2.9 min (704 k-points) and 5.1 min (1,430 k-points) on 16 vCPUs (AMD EPYC).", "Our DFT code, r²SCAN single point (8 atoms, 336 k-points, spin-polarised): 91 s on 16 vCPUs (AMD EPYC).", "Together these used 2.5 vCPU-hours."]}}